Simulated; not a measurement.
{"subject": "A step of wet etching: the Si–C bond of Si(OH)₂F–CH₂SiH₃, attacked in water by OH⁻, with 3 further water molecules", "context": "The cluster is a free molecule that stands for one site of SiC or SiCO, with no lattice to hold it. The etchant is met in TMAH, KOH and ammonia baths. Clusters and etchants are crossed systematically, so this needn't be a workable etch, and one step's rate isn't a film's etch rate.", "cluster_smiles": "O[Si:1](O)(F)[CH2:2][SiH3]", "etchant_smiles": "[OH-:3]", "numbered_atoms": "1 is the centre, 2 leaves it, and 3 or an atom like it attacks. Protons on N, O, S and halogens are free to move, so the names are of the starting forms.", "total_charge": -1, "method": {"search": "A learned potential (OrbMol-v2), with a correction for the solvent that we fitted to DFT, searched at random for the complexes, intermediates and saddles, with protons passing directly or by way of the other molecules. It kept only paths on which the named etchant breaks the named bond, though a water may bind the centre too, and which leave the cluster's other bonds whole. So an attack by another of the molecules, on another bond or on a capping group may be faster. Most of that search ran on a quicker network that we taught to copy the potential, which then refined the lowest. All structures are closed shells, so no path by way of radicals, or of the solid's own electrons and holes, was searched.", "structures_and_vibrations": "B3LYP-D4 in PySCF, in a C-PCM continuum of water with SMD's radii (but at least 2 Å for metals), then converged the lowest candidates, followed each saddle downhill to both its ends by relaxations in short steps, and gave the vibrations, by differences of its forces. Its basis is def2-SVP on H to F, and def2-TZVP on heavier atoms without the main groups' f functions, with diffuse functions on N, chalcogens and halogens. Every structure, vibration and energy here is from DFT or beyond. ", "energies": "Final energies are single points by PySCF, in the def2-TZVPD basis with density fitting, in SMD's continuum of water at 25 °C, with SMD18's radii for Br and I and at least 2 Å for each metal. Elements past Kr have def2's scalar-relativistic core potentials, and there is no other relativity, no spin–orbit coupling and no counterpoise correction. The second continuum is C-PCM, with 1.2 times the van der Waals radii (1.32 Å for H, and at least 2.4 Å for metals) and no surface tensions. The values in a vacuum are on the same structures. There most ions with two or more negative charges don't bind their last electrons, which only the basis holds in. CCSD(T) is a composite estimate of its basis limit in a vacuum, with ωB97M-V's solvation energy added: Hartree–Fock in quadruple zeta, MP2's correlation extrapolated from triple and quadruple zeta (both by PySCF), and Psi4's DLPNO-CCSD(T) less its local MP2 in triple zeta, with its normal cut-offs, but for a tight one on pairs and looser ones on triples. The bases are jun-cc-pV(n+d)Z for H, B to F and Al to Cl, cc-pwCVnZ for the d block, and aug-cc-pwCVnZ less its highest diffuse shell for the heavier p block, with core potentials from Cu on. The d block's outer cores and the heavier p block's d shells are correlated, and other cores are frozen. On 14 small reactions of ours, the local approximation was 0.014 eV (0.6% of their mean size) from canonical CCSD(T) on average, and at most 0.04 eV (3%), and bound every complex a little too weakly.", "charges_and_bond_orders": "Charges, Wiberg's bond orders (both in intrinsic atomic orbitals) and frontier levels are ωB97M-V's in SMD. Atoms are numbered by their lines in that point's own structure, and angles are in degrees.", "free_energies": "A free energy adds to each method's energy the zero-point and thermal terms of a rigid rotor and harmonic oscillator, with Grimme's free-rotor entropy for soft modes, at 1 mol/L. Each state is the lowest arrangement that was found for it, with no symmetry number or entropy of conformers, so values are for one bond. Changes of conformer and of hydrogen bonds, the moves of protons away from an intermediate's centre or within the reactants' and products' complexes, and a metal's uptake of water are all taken to be fast.", "barriers_and_rates": "The barrier is the largest rise in free energy along the path, from the separate reactants, their complex, or any intermediate that is reached before that rise's top. B3LYP-D4, with estimated thermal terms, judges which minima off the path are so reached. But where such a minimum seemed deep enough to raise the barrier, and its way in lay within about 30 kJ/mol of that top, ωB97M-V at 25 °C settles it for all methods. Every method's barrier is along the path that is lowest by ωB97M-V, which needn't be its own lowest. Rates are Eyring's, with no tunnelling or recrossing. The continuum is that of pure water at 25 °C at every temperature, which is a rough stand-in for a hot or concentrated bath, and its own entropy is counted in the energy. Bringing molecules together costs a gas's entropy here, so a barrier from the separate reactants probably grows too fast with temperature, by roughly 15 kJ/mol in 100 K, and these rates give no reliable activation energy."}, "known_errors": "These calculations missed their check against measurements, in every method. On 31 measured rates of molecules in water, ωB97M-V's barriers are 13 kJ/mol (17%) off on average, which is over a hundredfold in rate. It orders 49 of 53 clearly different pairs of molecules' rates rightly, but its differences are about as far off as the measured ones are large. Against 19 etch rates of Si, Ge and their compounds, each taken as one site's barrier, it's 27 kJ/mol (30%) off, and orders only 16 of 21 clear pairs rightly, so it doesn't predict selectivities. Its 22 activation energies are 30 kJ/mol (51%) too low on average. No molecule tested an oxidation, fluoride's attack on Si, or any bond of Si or Ge but Si–O, and nothing tested HfO₂, ZrO₂, a low-k film or any III–V compound but AlN. Water's own path also runs in such a bath, so a barrier above water's doesn't mean that this etchant slows the step. In our own tests, three new searches in place of the one, with an earlier and less thorough way of following them up, moved 102 barriers by 4 kJ/mol (6%) on average, 13 of them by over 10, and by at most 26. Converging and vibrating the structures again in a triple-zeta basis on every atom moved 21 smaller cases' barriers by 1.2 kJ/mol (1.4%) on average, and by at most 4. The forces leave out the grid's response. Adding it, on a finer grid, moved 34 structures' free energies by 0.3 kJ/mol on average (0.4% of a typical barrier), and by at most 3.", "separate_reactants": {"about": "The zero of every level is the cluster alone at 1 mol/L, and the etchant together with its waters at 1 mol/L, each in the continuum.", "cluster": {"centre": "Si2", "centre's_charge": 1.91, "centre's_neighbours": [{"atoms": "Si2–C5", "group": "CH₂(Si), which leaves", "length_ang": 1.829, "bond_order": 0.81, "charge": -1.15}, {"atoms": "Si2–O1", "group": "OH", "length_ang": 1.635, "bond_order": 0.77, "charge": -0.91, "hydrogen_bonds_accepted": 0, "angle_from_the_leaving_atom": 110}, {"atoms": "Si2–O3", "group": "OH", "length_ang": 1.635, "bond_order": 0.77, "charge": -0.91, "hydrogen_bonds_accepted": 0, "angle_from_the_leaving_atom": 109}, {"atoms": "Si2–F4", "group": "F", "length_ang": 1.624, "bond_order": 0.62, "charge": -0.59, "hydrogen_bonds_accepted": 0, "angle_from_the_leaving_atom": 110}], "highest_filled_eV": -11.272, "lowest_empty_eV": 0.721}, "etchant_with_its_waters": {"molecules": "OH⁻ + 3 H₂O", "highest_filled_eV": -9.85}}, "mechanism": "associative: the centre takes a new group, and the bond breaks afterwards", "lowest_path_found": [{"point": "the reactants' complex", "molecules": "Si₂CH₆O₂F⁻ + 4 H₂O", "free_energy_at_25_C_kJ_per_mol": {"ωB97M-V": -20.8, "PBE0-D3(BJ)": -21.3, "r²SCAN-D4": -25.0, "LC-ωPBE-D3(BJ)": -16.2, "CCSD(T)": -20.8, "ωB97M-V in C-PCM": -23.1}, "energy_without_thermal_terms_by_ωB97M-V_kJ_per_mol": -95.4, "centre": "Si2", "centre's_charge": 1.84, "centre's_neighbours": [{"atoms": "Si2–C5", "group": "CH₂(Si), which leaves", "length_ang": 1.856, "bond_order": 0.75, "charge": -1.14}, {"atoms": "Si2–O1", "group": "O", "length_ang": 1.592, "bond_order": 0.94, "charge": -1.05, "hydrogen_bonds_accepted": 3, "angle_from_the_leaving_atom": 116}, {"atoms": "Si2–O3", "group": "OH", "length_ang": 1.652, "bond_order": 0.74, "charge": -0.95, "hydrogen_bonds_accepted": 0, "angle_from_the_leaving_atom": 108}, {"atoms": "Si2–F4", "group": "F", "length_ang": 1.646, "bond_order": 0.58, "charge": -0.61, "hydrogen_bonds_accepted": 0, "angle_from_the_leaving_atom": 105}]}, {"point": "saddle 1", "what": "Between the two ends of its descents, Si2–O10 forms, H12 moves from O9 to O3 and H23 moves from O10 to O9.", "unstable_mode_per_cm": "235i", "that_mode_mostly_changes": ["O9–H23", "O10–H23", "Si2–O10"], "free_energy_at_25_C_kJ_per_mol": {"ωB97M-V": 37.5, "PBE0-D3(BJ)": 39.3, "r²SCAN-D4": 30.2, "LC-ωPBE-D3(BJ)": 43.5, "CCSD(T)": 42.5, "ωB97M-V in C-PCM": 28.2}, "energy_without_thermal_terms_by_ωB97M-V_kJ_per_mol": -39.3, "centre": "Si2", "centre's_charge": 1.82, "centre's_neighbours": [{"atoms": "Si2–C5", "group": "CH₂(Si), which leaves", "length_ang": 1.873, "bond_order": 0.74, "charge": -1.12}, {"atoms": "Si2–O1", "group": "OH", "length_ang": 1.663, "bond_order": 0.75, "charge": -0.93, "hydrogen_bonds_accepted": 0, "angle_from_the_leaving_atom": 120}, {"atoms": "Si2–O3", "group": "OH", "length_ang": 1.665, "bond_order": 0.73, "charge": -0.95, "hydrogen_bonds_accepted": 0, "angle_from_the_leaving_atom": 120}, {"atoms": "Si2–F4", "group": "F", "length_ang": 1.701, "bond_order": 0.5, "charge": -0.66, "hydrogen_bonds_accepted": 0, "angle_from_the_leaving_atom": 95}, {"atoms": "Si2–O10", "group": "OH₂", "length_ang": 2.072, "bond_order": 0.32, "charge": -0.79, "hydrogen_bonds_accepted": 0, "angle_from_the_leaving_atom": 86}], "other_changing_bonds": [{"atoms": "O9–H12", "length_ang": 1.741, "bond_order": 0.11}, {"atoms": "O9–H23", "length_ang": 1.351, "bond_order": 0.31}, {"atoms": "O10–H23", "length_ang": 1.101, "bond_order": 0.54}]}, {"point": "intermediate 1", "what": "an adduct", "molecules": "Si₂CH₈O₃F⁻ + 3 H₂O", "free_energy_at_25_C_kJ_per_mol": {"ωB97M-V": -0.8, "PBE0-D3(BJ)": 6.5, "r²SCAN-D4": 1.0, "LC-ωPBE-D3(BJ)": 6.4, "CCSD(T)": 0.0, "ωB97M-V in C-PCM": -7.4}, "energy_without_thermal_terms_by_ωB97M-V_kJ_per_mol": -86.7, "centre": "Si2", "centre's_charge": 1.82, "centre's_neighbours": [{"atoms": "Si2–C5", "group": "CH₂(Si), which leaves", "length_ang": 1.885, "bond_order": 0.72, "charge": -1.12}, {"atoms": "Si2–O1", "group": "OH", "length_ang": 1.763, "bond_order": 0.55, "charge": -0.91, "hydrogen_bonds_accepted": 1, "angle_from_the_leaving_atom": 96}, {"atoms": "Si2–O3", "group": "OH", "length_ang": 1.702, "bond_order": 0.66, "charge": -0.88, "hydrogen_bonds_accepted": 1, "angle_from_the_leaving_atom": 120}, {"atoms": "Si2–F4", "group": "F", "length_ang": 1.79, "bond_order": 0.44, "charge": -0.68, "hydrogen_bonds_accepted": 0, "angle_from_the_leaving_atom": 90}, {"atoms": "Si2–O10", "group": "OH", "length_ang": 1.7, "bond_order": 0.68, "charge": -0.88, "hydrogen_bonds_accepted": 1, "angle_from_the_leaving_atom": 119}]}, {"point": "saddle 2", "what": "Between the two ends of its descents, Si2–C5 breaks and H18 moves from O7 to C5.", "unstable_mode_per_cm": "245i", "that_mode_mostly_changes": ["C5–H18", "Si2–C5"], "free_energy_at_25_C_kJ_per_mol": {"ωB97M-V": 94.3, "PBE0-D3(BJ)": 95.0, "r²SCAN-D4": 89.1, "LC-ωPBE-D3(BJ)": 111.5, "CCSD(T)": 95.5, "ωB97M-V in C-PCM": 86.0}, "energy_without_thermal_terms_by_ωB97M-V_kJ_per_mol": 22.6, "centre": "Si2", "centre's_charge": 1.94, "centre's_neighbours": [{"atoms": "Si2–C5", "group": "CH₂(Si), which leaves", "length_ang": 2.734, "bond_order": 0.17, "charge": -1.22}, {"atoms": "Si2–O1", "group": "OH", "length_ang": 1.629, "bond_order": 0.78, "charge": -0.94, "hydrogen_bonds_accepted": 0, "angle_from_the_leaving_atom": 89}, {"atoms": "Si2–O3", "group": "OH", "length_ang": 1.648, "bond_order": 0.74, "charge": -0.91, "hydrogen_bonds_accepted": 0, "angle_from_the_leaving_atom": 81}, {"atoms": "Si2–F4", "group": "F", "length_ang": 1.642, "bond_order": 0.57, "charge": -0.62, "hydrogen_bonds_accepted": 0, "angle_from_the_leaving_atom": 170}, {"atoms": "Si2–O7", "group": "OH", "length_ang": 1.656, "bond_order": 0.71, "charge": -0.91, "hydrogen_bonds_accepted": 1, "angle_from_the_leaving_atom": 75}], "other_changing_bonds": [{"atoms": "C5–H18", "length_ang": 1.971, "bond_order": 0.11}]}, {"point": "the products' complex", "molecules": "SiH₂O₃F⁻ + SiCH₆ + 3 H₂O", "free_energy_at_25_C_kJ_per_mol": {"ωB97M-V": -97.6, "PBE0-D3(BJ)": -91.8, "r²SCAN-D4": -101.9, "LC-ωPBE-D3(BJ)": -89.7, "CCSD(T)": -98.2, "ωB97M-V in C-PCM": -96.8}, "energy_without_thermal_terms_by_ωB97M-V_kJ_per_mol": -167.3, "centre": "Si2", "centre's_charge": 1.92, "centre's_neighbours": [{"atoms": "Si2–C5", "group": "CH₃(Si), which leaves", "length_ang": 4.084, "bond_order": 0, "charge": -0.88}, {"atoms": "Si2–O1", "group": "OH", "length_ang": 1.637, "bond_order": 0.75, "charge": -0.95, "hydrogen_bonds_accepted": 0}, {"atoms": "Si2–O3", "group": "OH", "length_ang": 1.657, "bond_order": 0.7, "charge": -0.93, "hydrogen_bonds_accepted": 0}, {"atoms": "Si2–F4", "group": "F", "length_ang": 1.636, "bond_order": 0.58, "charge": -0.61, "hydrogen_bonds_accepted": 0}, {"atoms": "Si2–O8", "group": "O", "length_ang": 1.575, "bond_order": 0.99, "charge": -1.09, "hydrogen_bonds_accepted": 2}]}], "barrier": {"at_25_C_kJ_per_mol": {"ωB97M-V": 115.1, "PBE0-D3(BJ)": 116.3, "r²SCAN-D4": 114.1, "LC-ωPBE-D3(BJ)": 127.7, "CCSD(T)": 116.3, "ωB97M-V in C-PCM": 109.0}, "range_over_the_methods_kJ_per_mol": 18.7, "that_range_as_percent_of_ωB97M-V's_barrier": 16, "by_ωB97M-V_it_runs": "from the reactants' complex to saddle 2", "its_parts_by_ωB97M-V_kJ_per_mol": {"energy_in_a_vacuum": 103.4, "the_continuum": 14.5, "zero_point_energy": -6.2, "thermal_enthalpy": -2.3, "minus_T_times_entropy": 5.7}, "the_same_rise_by_the_structures'_B3LYP-D4_kJ_per_mol": 139.5}, "rates": [{"celsius": 25, "barrier_by_ωB97M-V_kJ_per_mol": 115.1, "log10_of_the_rate_per_second_with_1_mol_per_L_of_etchant": {"ωB97M-V": -7.4, "PBE0-D3(BJ)": -7.6, "r²SCAN-D4": -7.2, "LC-ωPBE-D3(BJ)": -9.6, "CCSD(T)": -7.6, "ωB97M-V in C-PCM": -6.3}, "log10_of_the_dilute_rate_constant_from_the_separate_reactants_by_ωB97M-V_L_per_mol_s": -3.7}, {"celsius": 80, "barrier_by_ωB97M-V_kJ_per_mol": 115.9, "log10_of_the_rate_per_second_with_1_mol_per_L_of_etchant": {"ωB97M-V": -4.3, "PBE0-D3(BJ)": -4.4, "r²SCAN-D4": -4.1, "LC-ωPBE-D3(BJ)": -6.1, "CCSD(T)": -4.4, "ωB97M-V in C-PCM": -3.4}}], "net_reaction": {"about": "That bond's reaction with the neutral reagent, between separate molecules in the continuum with no explicit water, each at 1 mol/L but for water, which is pure. Against eight measured equilibria, ωB97M-V's net reactions are 28 kJ/mol (109%) too favourable for the four in which HF replaces a borate's OH, and 6 (47%) off on average for the rest.", "smiles": "O + O[Si](O)(F)C[SiH3] >> C[SiH3] + O[Si](O)(O)F", "free_energy_at_25_C_kJ_per_mol": {"ωB97M-V": -90.7, "PBE0-D3(BJ)": -85.3, "r²SCAN-D4": -95.6, "LC-ωPBE-D3(BJ)": -84.2, "CCSD(T)": -92.0, "ωB97M-V in C-PCM": -96.8}, "energy_without_thermal_terms_by_ωB97M-V_kJ_per_mol": -76.7}, "starts_in_the_search": 8381, "series": ["Si–CH₂SiH₃, with OH or F on the centre, in which what changes is the number of F groups on the centre", "Si(OH)₂F–CH₂SiH₃ with each etchant"], "structures_ang": {"the separate cluster": ["O 1.239 -0.969 -1.337", "Si 0.697 -0.942 0.206", "O -0.572 -1.939 0.470", "F 1.916 -1.478 1.137", "C 0.239 0.766 0.675", "Si -1.131 1.597 -0.307", "H 1.563 -1.793 -1.733", "H -0.510 -2.887 0.274", "H -0.060 0.757 1.738", "H 1.142 1.397 0.601", "H -0.752 1.716 -1.737", "H -1.381 2.959 0.229", "H -2.391 0.817 -0.216"], "the reactants' complex": ["O -0.612 0.271 -0.755", "Si 0.096 1.264 0.268", "O -0.365 1.014 1.834", "F -0.379 2.806 -0.057", "C 1.951 1.301 0.200", "Si 2.813 -0.357 0.306", "O -2.475 -0.779 1.938", "O -0.862 -2.240 0.151", "O 0.512 -0.247 -3.107", "O -3.273 0.274 -0.541", "H 0.099 -0.044 -2.218", "H -1.139 0.412 1.965", "H 2.262 1.782 -0.744", "H 2.322 1.939 1.022", "H 4.287 -0.188 0.407", "H 2.363 -1.126 1.497", "H 2.532 -1.180 -0.900", "H -2.960 -0.366 1.188", "H 0.003 -2.533 0.473", "H -1.935 -1.462 1.481", "H -0.705 -1.327 -0.226", "H 1.327 -0.722 -2.888", "H -2.284 0.319 -0.695", "H -3.580 1.191 -0.601"], "saddle 1": ["O -1.581 0.519 -1.318", "Si -1.255 -0.588 -0.121", "O -0.160 -1.808 -0.414", "F -2.562 -1.573 -0.587", "C -1.886 -0.304 1.619", "Si -1.178 -1.486 2.879", "O 2.512 1.124 -2.483", "O 0.321 2.505 -1.673", "O 2.272 -0.637 -0.567", "O 0.387 0.552 0.427", "H -0.942 1.250 -1.470", "H 0.797 -1.554 -0.450", "H -1.649 0.718 1.955", "H -2.983 -0.421 1.638", "H 0.303 -1.393 2.955", "H -1.708 -1.206 4.243", "H -1.526 -2.896 2.555", "H 2.387 0.653 -3.321", "H 1.125 2.067 -2.061", "H 0.155 3.295 -2.207", "H 3.008 -0.784 0.044", "H 2.489 0.407 -1.766", "H 1.308 0.097 0.030", "H 0.367 1.464 0.091"], "intermediate 1": ["O 0.432 -0.554 0.983", "Si 0.259 0.904 0.006", "O -0.635 -0.031 -1.102", "F -0.107 2.316 -1.031", "C 2.107 1.167 -0.260", "Si 2.779 0.263 -1.746", "O -1.675 -2.075 1.712", "O -2.308 -2.177 -1.031", "O -2.698 0.437 2.472", "O -0.511 1.716 1.285", "H 0.991 -0.419 1.760", "H -0.951 0.507 -1.841", "H 2.674 0.813 0.617", "H 2.332 2.238 -0.397", "H 2.577 -1.207 -1.631", "H 2.120 0.709 -3.003", "H 4.243 0.489 -1.915", "H -2.474 -0.497 2.261", "H -1.873 -2.909 -1.493", "H -1.663 -1.426 -1.076", "H -2.045 -2.279 0.827", "H -1.945 0.934 2.079", "H -0.867 -1.541 1.481", "H -0.761 2.621 1.045"], "saddle 2": ["O -1.735 0.496 -0.991", "Si -1.118 -0.963 -1.372", "O -0.887 -1.253 -2.978", "F -2.459 -1.897 -1.205", "C 1.338 0.199 -1.677", "Si 2.678 0.647 -0.529", "O -0.148 -1.710 -0.256", "O -0.861 -1.667 2.397", "O -0.516 2.172 0.701", "O -1.419 0.944 2.970", "H -1.206 1.123 -0.428", "H -0.066 -0.863 -3.314", "H 1.768 -0.359 -2.532", "H 0.865 1.116 -2.072", "H 2.174 1.461 0.628", "H 3.318 -0.555 0.097", "H 3.853 1.457 -1.019", "H 0.686 -1.180 -0.428", "H -1.612 -2.271 2.497", "H -0.616 -1.718 1.440", "H -0.829 1.770 1.552", "H 0.445 2.021 0.699", "H -2.380 1.046 3.039", "H -1.274 -0.018 2.781"], "the products' complex": ["O 0.011 1.607 -2.271", "Si -0.757 1.903 -0.856", "O -2.131 0.977 -0.870", "F -1.314 3.426 -1.074", "C -0.316 -2.152 -0.646", "Si -0.630 -1.997 1.188", "O -1.082 1.689 2.832", "O 0.098 1.794 0.463", "O 2.421 0.608 0.526", "O 2.245 0.064 -2.126", "H 0.810 1.018 -2.251", "H -2.512 0.761 -0.007", "H -1.223 -2.499 -1.167", "H 0.494 -2.875 -0.838", "H -1.746 -1.056 1.475", "H -0.993 -3.316 1.776", "H 0.578 -1.504 1.902", "H -0.643 1.719 1.931", "H -0.021 -1.183 -1.074", "H -1.527 0.830 2.855", "H 2.317 -0.170 1.094", "H 1.517 1.062 0.535", "H 2.393 0.165 -1.148", "H 2.013 -0.869 -2.249"]}, "run_times": ["search by a learned potential (OrbMol-v2) plus a model of solvation (24 atoms): 952 s on 32 vCPUs (AMD EPYC).", "convergence of saddles, with the descents to their ends, by B3LYP-D4 in C-PCM water, in PySCF, 2 runs (24 atoms): 515 to 2,805 s each on 8 vCPUs (AMD EPYC).", "relaxation of the lowest candidates by B3LYP-D4 in C-PCM water, in PySCF, 3 runs (24 atoms): 298 to 834 s each on 8 vCPUs (AMD EPYC).", "vibrations by B3LYP-D4 in C-PCM water, in PySCF, 5 runs (24 atoms): 496 to 630 s each on 16 vCPUs (AMD EPYC).", "search by a learned potential (OrbMol-v2) plus a model of solvation, 2 runs (11 to 13 atoms): 39 to 298 s each on 16 vCPUs (AMD EPYC).", "relaxation of the lowest candidates by B3LYP-D4 in C-PCM water, in PySCF, 5 runs (3 to 13 atoms): 17 to 165 s each on 4 vCPUs (AMD EPYC, Intel Xeon).", "vibrations by B3LYP-D4 in C-PCM water, in PySCF, 5 runs (3 to 13 atoms): 7 to 311 s each on 4 vCPUs (AMD EPYC, Intel Xeon).", "search by a learned potential (OrbMol-v2) plus a model of solvation, 3 runs (3 to 8 atoms): 10 to 142 s each on 4 vCPUs (AMD EPYC, Intel Xeon).", "def2-TZVPD single points in PySCF, in four functionals in SMD water, and in ωB97M-V also in C-PCM and a vacuum, 10 runs (3 to 24 atoms): 18 to 697 s each on 4 vCPUs (AMD EPYC)."]}